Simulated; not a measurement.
{"formula": "LiTa3O8", "space_group": "P2_1/c", "property": "band gap under pressure", "method": {"name": "r²SCAN, from cells of slightly less and more volume with the shape and atoms relaxed, at 0 K", "program": "dft", "known_error": "In our tests of r²SCAN on nine mostly stiff crystals without moments, the gap's dE/d ln V was on average 1.0 eV from the measured one and its dE/dP 7 meV per GPa, though a soft crystal's error per GPa can be many times that."}, "notes": ["The slopes leave out spin–orbit coupling, which can change them.", "The remaining notes are on the crystal's structure and ground state.", "In a wide-gap oxide of Ti, V, Nb, Ta, Mo or W, the gap in r²SCAN is typically 0 to 15% below the measured edge of absorption, by our tests."], "values": {"gap_slope_with_pressure_meV_per_GPa": 13.9, "gap_slope_with_log_volume_eV": -1.66, "least_direct_gap_slope_with_log_volume_eV": -1.82, "hydrostatic_bulk_modulus_GPa": 120}, "structure": {"cell": {"a": 7.463, "b": 5.045, "c": 15.269, "beta": 107.26}, "sites": [["Li", "4e", 0.237, 0.2438, 0.0786], ["Ta", "4e", 0.0105, 0.7405, 0.1627], ["Ta", "4e", 0.2517, 0.7431, 0.4225], ["Ta", "4e", 0.498, 0.7387, 0.1666], ["O", "4e", 0.0005, 0.0634, 0.0983], ["O", "4e", 0.0854, 0.5882, 0.7844], ["O", "4e", 0.1477, 0.0652, 0.4513], ["O", "4e", 0.2345, 0.6003, 0.1545], ["O", "4e", 0.2769, 0.085, 0.8455], ["O", "4e", 0.3544, 0.6059, 0.5392], ["O", "4e", 0.4182, 0.0669, 0.2182], ["O", "4e", 0.4605, 0.5785, 0.8985]], "relaxed_in": "r²SCAN", "starting_structure": "a calculated one from the Materials Cloud three-dimensional crystals database, as copied in the data set Massive Atomic Diversity"}, "ground_state": {"method": "r²SCAN", "program": "dft", "energy_above_hull_meV_per_atom": 0, "band_gap_eV": 4.17, "band_gap_with_spin_orbit_eV": 4.13, "magnetic_order": "none"}, "notes_on_the_results": {"notes": ["With 2% less and more volume (steps of 0.02 in ln V), and the shape and atoms relaxed, the pressure changes by +2.53 and −2.26 GPa, which is a bulk modulus of 120 GPa. Each 1% of volume changes a by 0.35%, b by 0.28% and c by 0.34%, and the angles too.", "The r²SCAN gap changes by +33 meV when squeezed and by −34 meV when stretched, so dE/d ln V is −1.66 eV and dE/dP is 13.9 meV per GPa.", "The least direct gap changes by +38 meV when squeezed and by −35 meV when stretched, so its dE/d ln V is −1.82 eV and its dE/dP is 15.2 meV per GPa."]}, "run_times": {"this_property": ["r²SCAN relaxation in a fixed cell, 9 runs (48 atoms, 80 k-points): from 48 s (5 steps) to 1.7 min (8 steps) on 16 vCPUs (AMD EPYC), summing to 11 min.", "r²SCAN single point with band energies, 3 runs (48 atoms, 18 k-points): from 22 s (bands at 39 k-points) to 25 s (bands at 38 k-points) on 16 vCPUs (AMD EPYC), summing to 69 s.", "Together these used 3.2 vCPU-hours."]}}